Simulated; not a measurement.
{"formula": "K2LiCdF6", "space_group": "Fm-3m", "property": "Bader charges", "method": {"name": "r²SCAN, with Bader's analysis of the density", "program": "our DFT code", "known_error": "In our tests on over 100 crystals, our DFT code's and VASP's mean charges of an element differed by 0.01 e in the median, and by about 0.3 e at most, in perchlorates, where our DFT code's match a calculation with all the electrons."}, "notes": ["A Bader charge is not an oxidation state: in a salt it's usually smaller, and in an alloy it also counts how the atoms share the space.", "Our own script averages the atoms' charges, and gives any maximum of the density on a bond between two like atoms of a non-metal or metalloid to those atoms.", "Electrons between the atoms, as in an electride, count as an atom's unless the density has a maximum there.", "The remaining notes are on the crystal's structure and ground state.", "Without a U, r²SCAN can turn an insulating oxide or halide with moments into a metal.", "r²SCAN can give a metal moments that are too large, or that the real one lacks, and can choose the wrong order."], "caution": "The crystal's structure or ground state is in some doubt; see the notes after the results.", "structure": {"cell": {"a": 8.235}, "sites": [["K", "8c", 0.25, 0.25, 0.25], ["Li", "4a", 0, 0, 0], ["Cd", "4b", 0.5, 0.5, 0.5], ["F", "24e", 0.2427, 0, 0]], "relaxed_in": "r²SCAN", "starting_structure": "a calculated one from the Open Quantum Materials Database"}, "values": {"mean_charges_e": {"K": 0.9, "Li": 0.92, "Cd": 1.62, "F": -0.72}, "mean_basin_volumes_Å3": {"K": 18.5, "Li": 2.9, "Cd": 12.2, "F": 14.6}}, "ground_state": {"method": "r²SCAN", "program": "our DFT code", "energy_above_hull_meV_per_atom": 18, "magnetic_order": "ferromagnetic"}, "notes_on_the_results": {"notes": ["The remaining notes are on the crystal's structure and ground state.", "The Cd ions lie on a symmetry axis and, by a rough count from the net moment, may have their d level partly filled. Uniform strains that split it led to no clearly lower state, but no run started from a Jahn–Teller distortion that alternates from ion to ion. So r²SCAN could have missed a gap that needs such a distortion, or an order of the orbitals or charges."]}, "run_times": {"this_property": ["Our DFT code, r²SCAN single point with Bader charges (10 atoms, 1,024 k-points, spin-polarised): 71 s on 4 vCPUs (Intel Xeon)."]}}